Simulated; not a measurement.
{"title": "Electromigration barriers: the Au vacancy on AuAl(10-1)", "crystal": {"formula": "AuAl", "structure": "space group P2_1/m", "space group": "P2_1/m (11)", "r²SCAN conventional cell's edges in Å, and its angles": [6.331, 3.42, 6.349, 90.0, 92.222, 90.0]}, "face": "An ideal cut, bare and relaxed, with no search for a reconstruction or segregation. It has Al and Au outermost. Of this plane's 6 ideal cuts it's the lowest in r²SCAN, at the exact composition. Of the 5 densest lattice planes that were compared, this has the lowest r²SCAN surface energy, as the mean of a cut's two sides. Those cuts are all between whole layers. A face with only part of its top layer wasn't among them, and can be lower.", "method": "Plane-wave PAW DFT, in a periodic slab of 76 atoms, 9.4 Å thick, with its lowest layers held, about 15 Å of vacuum and a dipole correction, at the perfect crystal's lattice at 0 K, with no spin–orbit coupling or zero-point energy. The learned potential PET-MAD proposed the starting structures, and gives none of the values. Structures and vibrations are r²SCAN's, without spin, with 0.25 eV of Gaussian smearing and k-points about 0.23 Å⁻¹ apart. Energies are single points on an interpolated mesh that is twice as fine, extrapolated from 0.15 eV of smearing to none, each with a search for lower electronic and magnetic states at 0.28 Å⁻¹. PBEsol and RPBE take those structures, scaled to their own volumes of the crystal. The smooth cutoff's middle is 420 eV in r²SCAN and 360 eV in the others. The vibrations of form 2, form 4 and form 3 were run separately, in 14 minutes on an H100, and aren't among its listed runs.", "lab_check": "This method missed its lab check. The main method differed from 11 measured barriers of a metal's own adatom, on faces of Al, Cu, Ir, Rh and W, by 22% on average (9 too high), and gave no value for 1 more. Our limit for passing is 20%. Vacancies, formation energies and compounds' faces are unchecked.", "our_tests": "In r²SCAN, on pure metals, larger slabs moved 47 defects' easiest barriers on average by 5% of their mean size (0.29 eV at most, and 8 by over 10%), their formation energies by 10% (0.22 eV, and 22), and 39 activation energies by 4% (0.28 eV, and 7). Denser k-points moved barriers and activation energies by under 1% on average, and δD's prefactor by up to twofold. Compounds' faces weren't tested so. A search can miss a lower form or route. ", "about": "As this defect travels it carries 1 Au atom the other way. A migration barrier is the highest saddle of the lowest route found on which the defect advances without end, over the lowest form that has the same atoms, which needn't lie on that route. How much it carries depends on its number too, so the activation energy adds its formation energy, with atoms taken from or given to the bulk. That is an effective energy at 300 °C, with the chemical potentials that the bulk's single defects set at the exact composition. δD is its number per area in equilibrium, with its vibrations' entropy, times its diffusion coefficient and an atom's volume, on a terrace with no steps or thermal expansion. Neither δD nor the activation energy is given where it forms for under 0.15 eV in this slab, since a face with so cheap a defect wouldn't stay as it was cut. Rates are from classical harmonic transition-state theory, with the forms in equilibrium with each other, and are poor for barriers under about 0.15 eV. All methods use r²SCAN's vibrations of all the free atoms, in which any mode under 0.4 THz counts as that, but for a saddle's unstable one. Diffusion is that of a walk on the listed hops. A hop with no prefactor of its own takes that of r²SCAN's limiting one, and a form with no vibrations of its own takes the entropy of r²SCAN's lowest. The walk's count of parallel paths can be threefold off. The temperatures stand for a working chip, an accelerated test and the hottest step in making its wiring, at zero pressure. The current's force isn't calculated here. Lengths are in Å, volumes in Å³, charges in e and moments in μB. Bader charges are rough, and are left out where the program found their basins unstable.", "search": {"about": "The potential tried hops of near atoms of either element into an empty site, and of two in a chain where one alone fell back. The defect had to stay within about 5 Å across, with at most three further misplaced atoms or empty sites, and no deeper than 1.6 Å. That width left out its displaced neighbours. A second search, from another seed, went on from the first. It sought no saddle over 7 eV. r²SCAN screened the likely hops by single points, and refined the lowest routes by climbing-image elastic bands.", "on the potential": {"forms": 104, "elastic bands": 1254}, "in r²SCAN": {"single points": 58, "relaxations": 20, "elastic bands": 20}}, "effective formation energy of its lowest form, eV": {"RPBE": 0.5}, "supercell": [[6.8401, -8.79, 0.0], [6.8401, 8.79, 0.0], [0.0, 0.0, 25.0]], "top layers of the clean face, in r²SCAN": {"Al": {"mean Bader charge": 1.68}, "Au": {"mean Bader charge": -1.88}}, "forms, with energies over each method's lowest": [{"form": 1, "energy, eV": {"r²SCAN": 0.0, "PBEsol": 0.0, "RPBE": 0.0}, "in r²SCAN": {"parts": [{"part": "Au vacancy", "site's depth under the top": 0.0, "neighbours": {"Al": "1 at 2.22, 1 at 2.26, 1 at 2.38, 1 at 2.55"}, "neighbours in the perfect cell": {"Al": "3 at 2.52, 1 at 2.57"}, "neighbours' mean Bader charges": {"Al": 1.45}}], "other atoms far off any site, with that distance": [["Al", 1.1], ["Au", 1.01]], "structure": {"elements, in order": "Al16Au16Al20Au23", "positions": [[9.4052, -4.9196, 6.5], [0.855, 0.5636, 8.9545], [7.6951, -3.246, 9.5506], [2.565, 3.272, 10.4728], [5.9851, 3.8704, 6.5], [4.2751, 0.5636, 8.9545], [11.1152, -3.246, 9.5506], [5.9851, 3.272, 10.4728], [9.4052, 3.8704, 6.5], [7.6951, 0.5636, 8.9545], [7.6951, 5.544, 9.5506], [9.4052, 3.272, 10.4728], [5.9851, -4.9196, 6.5], [11.1152, 0.5636, 8.9545], [4.2751, -3.246, 9.5506], [5.9851, -5.518, 10.4728], [7.6951, -3.0163, 6.887], [2.565, 1.2958, 6.9452], [7.6951, -5.6519, 8.5093], [9.4052, -1.3397, 8.5675], [11.1152, -3.0163, 6.887], [5.9851, 1.2958, 6.9452], [4.2751, 3.1381, 8.5093], [5.9851, 7.4503, 8.5675], [7.6951, 5.7737, 6.887], [9.4052, 1.2958, 6.9452], [7.6951, 3.1381, 8.5093], [2.565, -1.3397, 8.5675], [4.2751, -3.0163, 6.887], [5.9851, -7.4942, 6.9452], [11.1152, 3.1381, 8.5093], [5.9851, -1.3397, 8.5675], [9.3953, -0.6011, 11.1319], [7.5923, -3.8729, 13.4242], [8.1914, -7.7709, 14.0997], [9.3964, -1.2326, 15.1233], [8.4269, -5.4423, 15.7036], [12.8137, -0.5432, 11.0625], [4.2635, 5.0105, 13.5871], [4.1499, 1.1235, 14.1703], [6.2946, 7.8323, 15.1905], [5.8649, 4.0251, 15.8192], [2.5677, -0.5429, 11.052], [7.6674, 4.8978, 13.5015], [7.6937, 1.1539, 14.0225], [2.6439, -1.0724, 15.0688], [9.2617, 3.7275, 15.7631], [6.0089, -0.5072, 11.0295], [4.1923, -3.7869, 13.487], [11.1912, 1.1512, 14.3181], [5.8079, -1.1043, 15.2923], [5.71, -4.8167, 15.6993], [7.6751, -7.4074, 11.4474], [9.4312, -3.147, 11.5657], [7.611, -1.26, 13.1039], [2.5552, 3.0789, 13.1573], [7.566, -2.9532, 15.812], [4.2655, 1.3787, 11.4401], [5.96, 5.6675, 11.4884], [11.2609, -1.2398, 13.2645], [5.9009, 3.0835, 13.1365], [10.3621, -3.7041, 15.9702], [6.0012, 1.4424, 15.8421], [7.7082, 1.3996, 11.3987], [2.5745, -3.1261, 11.4789], [7.703, 7.4822, 12.9776], [9.4017, 3.0353, 13.1327], [7.7228, 5.8152, 15.8633], [9.2762, 1.2012, 15.9575], [11.0813, 1.2864, 11.4871], [5.9994, -3.1025, 11.4382], [4.3978, -1.2515, 13.003], [5.8143, -5.6978, 13.0815], [3.9932, -3.019, 15.9244], [6.4288, -7.2252, 15.7595]]}}}, {"form": 2, "energy, eV": {"r²SCAN": 0.13, "PBEsol": 0.06, "RPBE": 0.1}, "in r²SCAN": {"parts": [{"part": "Au vacancy", "site's depth under the top": 0.0}], "its vibrations' entropy over form 1's, in k": 2.8, "its share of these defects at 300 °C": 0.24}}, {"form": 3, "energy, eV": {"r²SCAN": 0.14, "PBEsol": 0.11, "RPBE": 0.11}, "in r²SCAN": {"parts": [{"part": "Au vacancy", "site's depth under the top": 0.1}, {"part": "Au vacancy", "site's depth under the top": 0.0}, {"part": "Au adatom", "height over the top": -0.06, "straight beneath": "Au, 7.4 down", "neighbours": {"Al": "1 at 2.50, 2 at 2.57, 1 at 2.74", "Au": "1 at 2.84"}}], "dumbbell": "Au and Al share Al's site, 2.50 Å apart.", "the parts' distances from each other": [4.74, 2.38, 2.53], "other atoms far off any site, with that distance": [["Al", 1.14], ["Al", 0.61]], "its vibrations' entropy over form 1's, in k": 1.4, "its share of these defects at 300 °C": 0.1}}, {"form": 4, "energy, eV": {"r²SCAN": 0.15, "PBEsol": 0.1, "RPBE": 0.05}, "in r²SCAN": {"parts": [{"part": "Au vacancy", "site's depth under the top": 0.1}], "its vibrations' entropy over form 1's, in k": 3.5, "its share of these defects at 300 °C": 0.29}}, {"form": 5, "energy, eV": {"r²SCAN": 0.29, "PBEsol": 0.25, "RPBE": 0.26}, "in r²SCAN": {"parts": [{"part": "Au vacancy", "site's depth under the top": 0.1}], "other atoms far off any site, with that distance": [["Al", 1.66], ["Au", 1.1], ["Al", 0.67]]}}, {"form": 6, "energy, eV": {"r²SCAN": 0.46, "PBEsol": 0.49, "RPBE": 0.37}, "in r²SCAN": {"parts": [{"part": "Al vacancy", "site's depth under the top": 0.2}, {"part": "Au vacancy", "site's depth under the top": 0.0}, {"part": "Al adatom", "height over the top": 0.04, "straight beneath": "Au, 7.5 down", "neighbours": {"Au": "1 at 2.51, 1 at 2.57, 1 at 3.08", "Al": "1 at 2.56, 2 at 2.92"}}], "dumbbell": "Al and Al share Al's site, 2.56 Å apart.", "the parts' distances from each other": [4.25, 2.16, 2.39], "other atoms far off any site, with that distance": [["Al", 1.35], ["Au", 1.27]]}}, {"form": 7, "energy, eV": {"r²SCAN": 0.64, "PBEsol": 0.55, "RPBE": 0.48}, "in r²SCAN": {"parts": [{"part": "Au vacancy", "site's depth under the top": 0.1}], "other atoms far off any site, with that distance": [["Au", 1.75], ["Al", 0.78]]}}], "hops, with energies likewise": [{"hop": 1, "from form": 2, "to form": 1, "moves": ["Al goes 1.32 Å, from Al's site to off the sites", "Au goes 1.23 Å, from Au's site to off the sites"], "saddle, eV": {"r²SCAN": 0.18, "PBEsol": 0.1, "RPBE": 0.15}}, {"hop": 2, "from form": 1, "to form": 3, "moves": ["Au goes 1.78 Å"], "saddle, eV": {"r²SCAN": 0.27, "PBEsol": 0.3, "RPBE": 0.16}}, {"hop": 3, "from form": 5, "to form": 4, "moves": ["Al goes 1.48 Å, from off the sites to Al's site", "Au goes 1.39 Å, from off the sites to Au's site"], "saddle, eV": {"r²SCAN": 0.37, "PBEsol": 0.34, "RPBE": 0.25}}, {"hop": 4, "from form": 1, "to form": 6, "moves": ["Au goes 2.16 Å", "Al goes 2.09 Å, from Al's site to off the sites"], "saddle, eV": {"r²SCAN": 0.57, "PBEsol": 0.62, "RPBE": 0.43}}, {"hop": 5, "from form": 1, "to form": 1, "moves": ["Au goes 2.53 Å, from Au's site to Au's site", "Al goes 1.4 Å, from off the sites to Al's site", "Al goes 1.4 Å, from Al's site to off the sites", "Au goes 1.24 Å, from off the sites to Au's site", "Au goes 1.24 Å, from Au's site to off the sites"], "saddle, eV": {"r²SCAN": 0.62, "PBEsol": 0.55, "RPBE": 0.44}, "r²SCAN Vineyard prefactor from form 1, THz": 110.0}, {"hop": 6, "from form": 5, "to form": 3, "moves": ["Au goes 2.67 Å, from off the sites to Au's site", "Au goes 2.28 Å, from Au's site to off the sites", "Al swings aside and back", "Al goes 0.86 Å"], "saddle, eV": {"r²SCAN": 0.63, "PBEsol": 0.56, "RPBE": 0.54}, "r²SCAN Vineyard prefactor from form 1, THz": 26.0}, {"hop": 7, "from form": 7, "to form": 4, "moves": ["Au goes 2.07 Å, from off the sites to Au's site"], "saddle, eV": {"r²SCAN": 0.71, "PBEsol": 0.62, "RPBE": 0.51}}, {"hop": 8, "from form": 4, "to form": 3, "moves": ["Au goes 2.48 Å, from Au's site to off the sites", "Al goes 1.41 Å, from Al's site to off the sites"], "saddle, eV": {"r²SCAN": 0.81, "PBEsol": 0.74, "RPBE": 0.59}}, {"hop": 9, "from form": 1, "to form": 4, "moves": ["Au goes 4.53 Å, from Au's site to Au's site", "Al goes 1.08 Å, from off the sites to Al's site", "Au goes 1.0 Å, from off the sites to Au's site"], "saddle, eV": {"r²SCAN": 1.18, "PBEsol": 1.27, "RPBE": 0.86}, "r²SCAN Vineyard prefactor from form 1, THz": 19.0}, {"hop": 10, "from form": 7, "to form": 1, "moves": ["Au goes 5.46 Å, from Au's site to off the sites", "Au goes 2.17 Å, from off the sites to Au's site", "Al goes 1.87 Å, from Al's site to off the sites", "Al swings aside and back", "Au swings aside and back"], "saddle, eV": {"r²SCAN": 1.19, "PBEsol": 1.04, "RPBE": 0.97}, "r²SCAN Vineyard prefactor from form 1, THz": 330.0}, {"hop": 11, "from form": 2, "to form": 4, "moves": ["Au goes 4.59 Å, from Au's site to Au's site"], "saddle, eV": {"r²SCAN": 1.27, "PBEsol": 1.25, "RPBE": 0.98}}, {"hop": 12, "from form": 4, "to form": 1, "moves": ["Au goes 4.58 Å, from Au's site to Au's site", "Al goes 1.08 Å, from Al's site to off the sites", "Au goes 1.02 Å, from Au's site to off the sites"], "saddle, eV": {"r²SCAN": 1.26, "PBEsol": 1.25, "RPBE": 1.07}}], "directions": {"along [010]": {"the hops in one period of r²SCAN's route, each in some orientation and sense": [5, 1, 1], "limiting hop": {"r²SCAN": 5, "PBEsol": 5, "RPBE": 5}, "migration barrier, eV": {"r²SCAN": 0.62, "PBEsol": 0.55, "RPBE": 0.44, "spread": "0.19 eV, or 35% of their mean size"}, "activation energy, with its formation, eV": {"r²SCAN": 1.04, "PBEsol": 1.07, "RPBE": 0.93, "spread": "0.13 eV, or 13% of their mean size"}, "rates": {"r²SCAN unstable mode, i THz": 0.6, "r²SCAN Vineyard prefactor from form 1, in the fixed cell, THz": 110.0, "log10 of the passages over one such saddle each way, per second, over the number of defects in the lowest form": {"100 °C": {"r²SCAN": 5.6, "PBEsol": 6.7, "RPBE": 8.1, "spread": 2.5}, "300 °C": {"r²SCAN": 8.6, "PBEsol": 9.2, "RPBE": 10.2, "spread": 1.6}, "400 °C": {"r²SCAN": 9.4, "PBEsol": 10.0, "RPBE": 10.8, "spread": 1.4}}}, "log10 of the defect's own diffusion coefficient at 300 °C, in cm²/s": {"r²SCAN": -7.0, "PBEsol": -6.7, "RPBE": -5.9}, "log10 of δD, in cm³/s": {"100 °C": {"r²SCAN": -24.8, "PBEsol": -24.9, "RPBE": -23.4, "spread": 1.5}, "300 °C": {"r²SCAN": -19.8, "PBEsol": -19.9, "RPBE": -19.0, "spread": 0.9}, "400 °C": {"r²SCAN": -18.5, "PBEsol": -18.5, "RPBE": -17.7, "spread": 0.8}}, "limiting saddle, in r²SCAN": {"moving atoms": [{"element": "Au", "off the straight line": 0.83, "neighbours": {"Al": "1 at 2.49, 2 at 2.53"}, "Bader charge": -1.34}, {"element": "Al", "off the straight line": 0.09, "neighbours": {"Au": "1 at 2.53, 1 at 2.56, 1 at 2.61, 1 at 2.63", "Al": "1 at 2.96, 1 at 3.06"}, "Bader charge": 1.76}, {"element": "Al", "off the straight line": 0.09, "neighbours": {"Au": "1 at 2.53, 1 at 2.56, 1 at 2.61, 1 at 2.63", "Al": "1 at 2.95, 1 at 3.06, 1 at 3.21"}, "Bader charge": 1.76}, {"element": "Au", "off the straight line": 0.15, "neighbours": {"Al": "1 at 2.54, 2 at 2.56, 1 at 2.62, 1 at 2.71"}, "Bader charge": -1.96}, {"element": "Au", "off the straight line": 0.15, "neighbours": {"Al": "1 at 2.54, 2 at 2.56, 1 at 2.62, 1 at 2.71"}, "Bader charge": -1.96}], "structure": {"elements, in order": "Al16Au16Al20Au23", "positions": [[9.4052, -4.9196, 6.5], [0.855, 0.5636, 8.9545], [7.6951, -3.246, 9.5506], [2.565, 3.272, 10.4728], [5.9851, 3.8704, 6.5], [4.2751, 0.5636, 8.9545], [11.1152, -3.246, 9.5506], [5.9851, 3.272, 10.4728], [9.4052, 3.8704, 6.5], [7.6951, 0.5636, 8.9545], [7.6951, 5.544, 9.5506], [9.4052, 3.272, 10.4728], [5.9851, -4.9196, 6.5], [11.1152, 0.5636, 8.9545], [4.2751, -3.246, 9.5506], [5.9851, -5.518, 10.4728], [7.6951, -3.0163, 6.887], [2.565, 1.2958, 6.9452], [7.6951, -5.6519, 8.5093], [9.4052, -1.3397, 8.5675], [11.1152, -3.0163, 6.887], [5.9851, 1.2958, 6.9452], [4.2751, 3.1381, 8.5093], [5.9851, 7.4503, 8.5675], [7.6951, 5.7737, 6.887], [9.4052, 1.2958, 6.9452], [7.6951, 3.1381, 8.5093], [2.565, -1.3397, 8.5675], [4.2751, -3.0163, 6.887], [5.9851, -7.4942, 6.9452], [11.1152, 3.1381, 8.5093], [5.9851, -1.3397, 8.5675], [9.3912, -0.5487, 11.0767], [7.6953, -3.8748, 13.4194], [7.6956, -7.6923, 14.1266], [9.5211, -1.0616, 15.1968], [9.2997, -4.9112, 15.6744], [12.8345, -0.5314, 11.0604], [4.3009, 4.9564, 13.4783], [3.9887, 1.0927, 14.2209], [5.9613, 7.6739, 15.1843], [6.0084, 3.9074, 15.7566], [2.5559, -0.5314, 11.0607], [7.6954, 4.9172, 13.483], [7.6955, 1.1666, 14.0618], [2.5886, -1.115, 15.1841], [9.3816, 3.9069, 15.7572], [5.9992, -0.5488, 11.0766], [4.2495, -3.8338, 13.4785], [11.4023, 1.0925, 14.2213], [5.8705, -1.0626, 15.1974], [6.0912, -4.9085, 15.6744], [7.6951, -7.4005, 11.432], [9.4014, -3.1413, 11.5052], [7.6952, -1.2435, 13.104], [2.5986, 3.0207, 13.1931], [7.6971, -2.8538, 15.737], [4.2782, 1.3618, 11.4548], [5.9902, 5.6874, 11.4671], [11.1128, -1.2601, 13.0414], [5.9803, 3.0729, 13.1097], [11.0604, -3.0652, 15.8971], [5.9164, 1.4014, 15.8094], [7.6952, 1.3846, 11.4189], [2.56, -3.1026, 11.4673], [7.6951, 7.5047, 13.0719], [9.4103, 3.0727, 13.1097], [7.6957, 5.8405, 15.8545], [9.4744, 1.4015, 15.8099], [11.1123, 1.3619, 11.4547], [5.9888, -3.1413, 11.5053], [4.2781, -1.2601, 13.0419], [5.9517, -5.7694, 13.1936], [4.3284, -3.0643, 15.8971], [7.6944, -6.7224, 16.4149]]}}}, "across [010]": {"the hops in one period of r²SCAN's route, each in some orientation and sense": [9, 8, 2], "limiting hop": {"r²SCAN": 9, "PBEsol": 10, "RPBE": 9}, "migration barrier, eV": {"r²SCAN": 1.18, "PBEsol": 1.04, "RPBE": 0.86, "spread": "0.32 eV, or 31% of their mean size"}, "activation energy, with its formation, eV": {"r²SCAN": 1.6, "PBEsol": 1.56, "RPBE": 1.36, "spread": "0.24 eV, or 16% of their mean size"}, "rates": {"r²SCAN unstable mode, i THz": 1.0, "r²SCAN Vineyard prefactor from form 1, in the fixed cell, THz": 19.0, "prefactor in a method with another limiting hop or lowest form, from r²SCAN's vibrations of those, as used, THz": {"PBEsol": 330.0}, "log10 of the passages over one such saddle each way, per second, over the number of defects in the lowest form": {"100 °C": {"r²SCAN": -2.7, "PBEsol": 0.5, "RPBE": 1.6, "spread": 4.3}, "300 °C": {"r²SCAN": 2.9, "PBEsol": 5.4, "RPBE": 5.7, "spread": 2.8}, "400 °C": {"r²SCAN": 4.4, "PBEsol": 6.7, "RPBE": 6.8, "spread": 2.4}}}, "log10 of the defect's own diffusion coefficient at 300 °C, in cm²/s": {"r²SCAN": -10.5, "PBEsol": -9.5, "RPBE": -8.8}, "log10 of δD, in cm³/s": {"100 °C": {"r²SCAN": -30.9, "PBEsol": -30.1, "RPBE": -28.5, "spread": 2.4}, "300 °C": {"r²SCAN": -23.3, "PBEsol": -22.7, "RPBE": -21.9, "spread": 1.4}, "400 °C": {"r²SCAN": -21.2, "PBEsol": -20.7, "RPBE": -20.0, "spread": 1.2}}, "limiting saddle, in r²SCAN": {"moving atoms": [{"element": "Au", "off the straight line": 1.2, "neighbours": {"Al": "1 at 2.43, 1 at 2.46", "Au": "1 at 3.43"}, "Bader charge": -0.98}, {"element": "Al", "off the straight line": 0.04, "neighbours": {"Au": "1 at 2.60, 1 at 2.62, 1 at 2.63, 1 at 2.74", "Al": "1 at 2.84, 1 at 2.88, 1 at 2.90"}, "Bader charge": 1.54}, {"element": "Au", "off the straight line": 0.1, "neighbours": {"Al": "1 at 2.50, 1 at 2.57, 1 at 2.63, 1 at 2.77", "Au": "1 at 2.87"}, "Bader charge": -1.51}], "structure": {"elements, in order": "Al16Au16Al20Au23", "positions": [[9.4052, -4.9196, 6.5], [0.855, 0.5636, 8.9545], [7.6951, -3.246, 9.5506], [2.565, 3.272, 10.4728], [5.9851, 3.8704, 6.5], [4.2751, 0.5636, 8.9545], [11.1152, -3.246, 9.5506], [5.9851, 3.272, 10.4728], [9.4052, 3.8704, 6.5], [7.6951, 0.5636, 8.9545], [7.6951, 5.544, 9.5506], [9.4052, 3.272, 10.4728], [5.9851, -4.9196, 6.5], [11.1152, 0.5636, 8.9545], [4.2751, -3.246, 9.5506], [5.9851, -5.518, 10.4728], [7.6951, -3.0163, 6.887], [2.565, 1.2958, 6.9452], [7.6951, -5.6519, 8.5093], [9.4052, -1.3397, 8.5675], [11.1152, -3.0163, 6.887], [5.9851, 1.2958, 6.9452], [4.2751, 3.1381, 8.5093], [5.9851, 7.4503, 8.5675], [7.6951, 5.7737, 6.887], [9.4052, 1.2958, 6.9452], [7.6951, 3.1381, 8.5093], [2.565, -1.3397, 8.5675], [4.2751, -3.0163, 6.887], [5.9851, -7.4942, 6.9452], [11.1152, 3.1381, 8.5093], [5.9851, -1.3397, 8.5675], [9.4317, -0.5873, 11.0996], [7.5935, -3.8126, 13.4436], [8.2162, -7.8289, 14.1634], [9.3408, -1.1762, 15.1891], [8.3337, -5.4425, 15.6965], [12.7922, -0.5539, 11.0655], [4.2558, 4.9378, 13.5646], [4.145, 1.1323, 14.1283], [6.2618, 7.8203, 15.2379], [5.7658, 4.0209, 15.849], [2.5668, -0.5463, 11.0558], [7.7005, 4.9172, 13.5348], [7.6664, 1.1798, 14.0769], [2.6669, -1.3136, 15.0054], [9.5867, 3.962, 15.7291], [5.9959, -0.5151, 11.0348], [4.1741, -3.7633, 13.5694], [11.2289, 1.1435, 14.1922], [5.985, -1.0654, 15.1426], [5.5317, -4.6968, 15.7237], [7.6692, -7.4342, 11.4512], [9.4401, -3.1426, 11.5543], [7.7015, -1.2234, 13.0584], [2.4809, 3.0626, 13.1526], [7.4909, -2.9854, 15.8674], [4.2651, 1.3715, 11.4494], [5.956, 5.6621, 11.4909], [11.2307, -1.2847, 13.2976], [5.9613, 3.0859, 13.1217], [10.2764, -3.6767, 15.9156], [5.9228, 1.4661, 15.8823], [7.7109, 1.3793, 11.4105], [2.5704, -3.1167, 11.4801], [7.6538, 7.4928, 12.9834], [9.3922, 3.0424, 13.1054], [7.7036, 5.7518, 15.8974], [9.3958, 1.3533, 15.87], [11.097, 1.3111, 11.4709], [5.9992, -3.0966, 11.4453], [4.394, -1.2828, 13.0546], [5.8461, -5.6557, 13.0565], [4.2466, -1.3646, 16.8502], [6.3679, -7.169, 15.7068]]}}}}, "for reference, copper's vacancy on (111), calculated alike": {"migration barrier, eV": {"r²SCAN": 0.74, "PBEsol": 0.75, "RPBE": 0.63}, "activation energy, with its formation, eV": {"r²SCAN": 1.61, "PBEsol": 1.68, "RPBE": 1.35}}, "doubts": ["Some of these results are doubtful; see the notes after them."], "notes_on_the_results": {"doubts": ["The potential's search left paths untried or unsettled that might be lower.", "A proposed hop couldn't be followed between DFT's own forms, so a lower route may be missed.", "A repeat in a wider cell, of 114 sites, gave no result, since even without the defect it has an unstable mode, which may be an error of the k-points or the functional.", "In r²SCAN the Al adatom on (10-1) forms for under 0.15 eV, so in equilibrium this face wouldn't stay as it was cut.", "In r²SCAN the Au adatom on (10-1) forms for under 0.15 eV, so in equilibrium this face wouldn't stay as it was cut."]}, "run_times": ["r²SCAN relaxation of the crystal, and its stresses in each functional, in the DFT code (8 atoms): 270 s on 16 vCPUs (AMD EPYC).", "r²SCAN relaxation of the clean face in the DFT code (19 atoms): 65 s on 16 vCPUs (Intel Xeon).", "r²SCAN relaxation (76 atoms): 75 s on 16 vCPUs (Intel Xeon).", "r²SCAN single point, with a search for lower electronic states, in the DFT code (76 atoms): 246 s on 16 vCPUs (AMD EPYC).", "PBEsol single point, with a search for lower electronic states, in the DFT code (76 atoms): 191 s on 16 vCPUs (Intel Xeon).", "RPBE single point, with a search for lower electronic states, in the DFT code (76 atoms): 115 s on 16 vCPUs (AMD EPYC).", "r²SCAN vibrations in the DFT code (76 atoms): 4,657 s on 16 vCPUs (Intel Xeon).", "search for forms and paths on a learned potential (75 atoms): 5,368 s on 16 vCPUs (Intel Xeon).", "r²SCAN single points on proposed structures in the DFT code, 11 runs (75 atoms): 8 to 28 s each on one H100.", "r²SCAN relaxation, 21 runs (75 to 114 atoms): 9 to 20 s each on one H100.", "r²SCAN climbing-image elastic band in the DFT code, 20 runs (75 atoms): 22 to 59 s each on one H100.", "r²SCAN single point, with a search for lower electronic states, in the DFT code, 20 runs (75 to 114 atoms): 17 to 31 s each on one H100.", "PBEsol single point, with a search for lower electronic states, in the DFT code, 20 runs (75 to 114 atoms): 13 to 23 s each on one H100.", "RPBE single point, with a search for lower electronic states, in the DFT code, 20 runs (75 to 114 atoms): 12 to 25 s each on one H100.", "r²SCAN vibrations, for some of the atoms, in the DFT code, 20 runs (75 atoms): 90 to 155 s each on one H100.", "search for forms and paths on a learned potential (75 atoms): 2,082 s on 32 vCPUs (Intel Xeon).", "r²SCAN vibrations in the DFT code (114 atoms): 79 s on one H100."]}